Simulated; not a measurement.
{"material": "Ti₂AlN on SiGe(110)", "family": "metallic compounds on silicon and germanium", "design": {"semiconductor": "SiGe", "face": "(110)", "contact": "Ti2AlN"}, "name": "Ti₂AlN on SiGe(110)", "semiconductor": "SiGe", "semiconductor_face": "(110)", "contact": "Ti2AlN", "contact_structure": "MAX phase", "contact_space_group": "P6_3/mmc", "spin": "none, so any magnetic order is left out", "terminating_element": null, "segregated_element": null, "method": "Periodic cells of alternating semiconductor and contact, each with two interfaces and its own orientation of the contact, which takes the strain. The learned potential PET-MAD chose each cell's endings and arrangement. Our DFT code then relaxed all but the semiconductor's middle in r²SCAN (PAW, 480 eV). A barrier joins r²SCAN's Fermi level to the bulk's HSE06 band edges through the electrostatic potential in that middle, with spin–orbit coupling in the valence edge. It and the interface energy are means of the cell's two interfaces. The interface energy is against the bulk semiconductor and the strained contact, whose strain energy is the learned potential's, at the chemical potentials given, which are in the middle of any range that is left free, and against the pure element for any added atoms. That with no reservoir has each cell at the potentials that favour it least, of those that the two crystals allow. A relaxation has settled once its forces are under 0.12 eV/Å and the next step promises under 0.03 eV, or once they are under 0.35 eV/Å and two steps have gained under 0.03 eV.", "check_against_measurements": {"summary": "This method failed its comparison with measurements on such contacts. Against published barriers of 12 compound contacts on Si and Ge, half of them sputtered nitrides and most with one reading, it was 0.30 eV off (root mean square). The difference between two contacts was 0.36 eV off, which is worse than the 0.26 eV of predicting none, and had the right sign in only 7 of 18 pairs that differ by 0.2 eV or more. Three of the nitrides, including the worst miss, had an amorphous layer at the interface, which the calculation lacks, but it fails without them too. SiGe and interface energies are unchecked. So these values are this method's, and aren't known to be a real contact's.", "properties": {}}, "notes": ["every interface is clean and at 0 K; the search lets the outer 3 to 4 Å of each crystal mix, which for a reactive metal can take up most or all of the contact, as that may be only 11 Å thick", "the search is short and can miss the lowest arrangement, and the barriers have no image lowering or band bending", "the k-mesh is shifted to leave out the zone's centre, so states at a band's very edge aren't sampled; a negative barrier means that the Fermi level lies in the band, and its size is rough", "VASP supplied the band edges' small steps from the k-mesh to the true extrema, and the spin–orbit shift", "SiGe is an ordered crystal, which stands for the alloy with equal parts"], "caution": "Some of these results are doubtful; see the notes after them.", "electron_barrier_eV": 0.56, "hole_barrier_eV": 0.48, "hse06_band_gap_eV": 1.03, "interface_energy_J_per_m2": -0.11, "interface_energy_with_no_reservoir_J_per_m2": 1.98, "values_are": "means over the cells", "cells_without_a_result": 0, "barrier_standard_error_eV": 0.21, "barrier_standard_error_is": "from the difference between a cell's two interfaces", "chemical_potentials_against_the_elements_eV": {"Si": 0.01, "Ge": 0.01, "Ti": -0.86, "Al": -1.73, "N": -1.73}, "cells": [{"contact_face": "(0001)", "contact_strains_percent": [4.8, -1.7], "area_angstrom2": 87.0, "formula": "Al33Ge50N45Si50Ti91", "electron_barrier_eV": 0.56, "hole_barrier_eV": 0.48, "interface_energy_J_per_m2": -0.11, "rough_electron_barriers_at_the_semiconductors_upper_and_lower_faces_from_the_field_in_its_middle_eV": [0.35, 0.77], "depth_of_the_deepest_atom_whose_bonding_differs_from_the_bulks_angstrom": 5.8, "k_mesh": [4, 2, 1], "largest_force_eV_per_angstrom": 0.105, "relaxation_settled": true, "thickest_mixed_layer_angstrom": 2.7, "contact_atoms": 169, "contact_atoms_over_3.6_angstrom_from_the_semiconductors": 126, "structure_from_the_learned_potential": {"lattice_angstrom": [[7.841, 0.0, 0.0], [0.0, 11.089, 0.0], [1.373, -4.661, 49.312]], "species": ["Ti", "Ti", "Ti", "Ti", "Ti", "Ti", "Ti", "Ti", "Ti", "Ti", "Ti", "N", "N", "N", "N", "N", "N", "N", "N", "N", "N", "N", "Ti", "Ti", "Ti", "Ti", "Ti", "Ti", "Ti", "Ti", "Ti", "Ti", "Ti", "Si", "Si", "Si", "Si", "Ge", "Ge", "Si", "Ge", "Ge", "Ge", "Ti", "Si", "Ti", "Si", "Ge", "Si", "Si", "Ge", "Si", "Ge", "Ge", "Si", "Si", "Si", "Si", "Ge", "Ge", "Ge", "Ge", "Ge", "Si", "Si", "Si", "Si", "Ge", "Ge", "Ge", "Ge", "Si", "Si", "Si", "Si", "Ge", "Ge", "Ge", "Ge", "Si", "Si", "Si", "Si", "Ge", "Ge", "Ge", "Ge", "Si", "Si", "Si", "Si", "Ge", "Ge", "Ge", "Ge", "Si", "Si", "Si", "Si", "Ge", "Ge", "Ge", "Ge", "Si", "Si", "Si", "Si", "Ge", "Ge", "Ge", "Ge", "Ge", "Ge", "Ge", "Si", "Ge", "Si", "Si", "Si", "Si", "Ge", "Ge", "Si", "Ge", "Si", "Si", "Ge", "Ge", "Ti", "Ge", "Si", "Ge", "Si", "Si", "Ge", "Si", "N", "Ti", "Ti", "Ti", "Ti", "Ti", "Ti", "Ti", "Ti", "Ti", "Ti", "Ti", "N", "N", "N", "N", "N", "N", "N", "N", "N", "N", "N", "Ti", "Ti", "Ti", "Ti", "Ti", "Ti", "Ti", "Ti", "Ti", "Ti", "Ti", "Al", "Al", "Al", "Al", "Al", "Al", "Al", "Al", "Al", "Al", "Al", "Ti", "Ti", "Ti", "Ti", "Ti", "Ti", "Ti", "Ti", "Ti", "Ti", "Ti", "N", "N", "N", "N", "N", "N", "N", "N", "N", "N", "N", "Ti", "Ti", "Ti", "Ti", "Ti", "Ti", "Ti", "Ti", "Ti", "Ti", "Ti", "Al", "Al", "Al", "Al", "Al", "Al", "Al", "Al", "Al", "Al", "Al", "Ti", "Ti", "Ti", "Ti", "Ti", "Ti", "Ti", "Ti", "Ti", "Ti", "Ti", "N", "N", "N", "N", "N", "N", "N", "N", "N", "N", "N", "Ti", "Ti", "Ti", "Ti", "Ti", "Ti", "Ti", "Ti", "Ti", "Ti", "Ti", "Al", "Al", "Al", "Al", "Al", "Al", "Al", "Al", "Al", "Al", "Al"], "cartesian_positions_angstrom": [[1.374, 4.847, -15.09], [7.077, 6.855, -15.105], [4.215, 5.862, -15.087], [2.104, 7.865, -15.074], [-0.05, 9.887, -15.105], [6.366, 3.833, -15.088], [4.925, 8.876, -15.085], [3.516, 2.831, -15.074], [5.658, 0.806, -15.077], [0.675, 1.817, -15.08], [2.808, 10.894, -15.072], [0.422, 8.197, -13.974], [2.554, 6.214, -13.916], [4.696, 4.165, -13.939], [-0.299, 5.182, -13.947], [5.394, 7.206, -13.963], [6.857, 2.138, -13.931], [6.116, 10.23, -13.943], [1.856, 3.168, -13.928], [3.268, 9.199, -13.908], [3.991, 1.147, -13.922], [1.154, 0.131, -13.951], [0.867, 6.532, -12.779], [3.027, 4.553, -12.792], [6.603, 8.537, -12.854], [0.186, 3.502, -12.789], [5.206, 2.46, -12.782], [5.858, 5.552, -12.833], [7.37, 0.439, -12.766], [1.584, 9.514, -12.778], [3.786, 7.549, -12.654], [4.421, 10.525, -12.748], [2.34, 1.502, -12.738], [4.098, 5.814, -10.681], [5.09, 8.996, -10.787], [-0.149, 9.722, -10.756], [3.718, 3.088, -10.861], [1.186, 4.986, -10.704], [6.311, 3.863, -10.806], [2.264, 10.882, -10.755], [2.008, 7.639, -10.518], [5.77, 0.533, -10.736], [0.681, 1.764, -10.607], [6.746, 7.067, -10.396], [1.441, 3.402, -8.894], [7.662, 1.373, -7.989], [6.547, 5.082, -8.8], [4.256, 5.042, -8.214], [5.964, 8.178, -8.072], [5.15, 0.838, -8.45], [4.105, 9.765, -7.879], [2.033, 8.485, -8.148], [7.816, 9.739, -8.149], [3.649, 2.713, -8.508], [0.035, -0.058, -5.857], [0.087, 5.642, -5.783], [3.852, -0.035, -5.848], [3.966, 5.689, -5.904], [5.952, 7.02, -5.905], [5.876, 1.303, -5.858], [2.021, 7.077, -6.024], [1.929, 1.456, -6.002], [-0.166, 3.783, -7.198], [1.96, 2.772, -3.921], [1.96, 8.317, -3.921], [5.881, 2.772, -3.921], [5.881, 8.317, -3.921], [0.0, 9.703, -3.921], [0.0, 4.158, -3.921], [3.921, 9.703, -3.921], [3.921, 4.158, -3.921], [3.921, 5.545, -1.96], [3.921, 0.0, -1.96], [0.0, 5.545, -1.96], [0.0, 0.0, -1.96], [1.96, 1.386, -1.96], [1.96, 6.931, -1.96], [5.881, 1.386, -1.96], [5.881, 6.931, -1.96], [5.881, 8.317, 0.0], [5.881, 2.772, 0.0], [1.96, 8.317, 0.0], [1.96, 2.772, 0.0], [3.921, 4.158, 0.0], [3.921, 9.703, 0.0], [0.0, 4.158, 0.0], [0.0, 9.703, 0.0], [0.0, 0.0, 1.96], [0.0, 5.545, 1.96], [3.921, 0.0, 1.96], [3.921, 5.545, 1.96], [5.881, 6.931, 1.96], [5.881, 1.386, 1.96], [1.96, 6.931, 1.96], [1.96, 1.386, 1.96], [1.96, 2.772, 3.921], [1.96, 8.317, 3.921], [5.881, 2.772, 3.921], [5.881, 8.317, 3.921], [0.0, 9.703, 3.921], [0.0, 4.158, 3.921], [3.921, 9.703, 3.921], [3.921, 4.158, 3.921], [3.903, 5.524, 5.897], [3.927, 0.036, 5.865], [-0.015, 5.533, 5.903], [0.001, -0.007, 5.89], [1.952, 1.393, 5.894], [1.954, 6.917, 5.872], [5.897, 1.398, 5.876], [5.861, 6.92, 5.884], [3.919, 9.711, 7.796], [3.893, 4.138, 7.872], [-0.0, 4.144, 7.884], [1.985, 8.324, 7.815], [-0.003, 9.672, 7.842], [5.857, 2.78, 7.836], [5.878, 8.318, 7.841], [1.929, 2.745, 7.885], [0.132, 5.618, 9.782], [2.093, 6.969, 9.76], [5.957, 6.905, 9.764], [4.038, 5.498, 9.845], [5.789, 1.356, 9.74], [3.776, 11.005, 9.821], [7.689, 10.978, 9.843], [1.734, 1.384, 9.867], [4.322, 4.252, 11.86], [3.73, 1.496, 11.85], [3.85, 9.654, 11.851], [1.874, 8.152, 11.875], [7.715, 9.716, 11.888], [5.792, 7.881, 11.935], [1.04, 2.419, 12.078], [0.562, 5.106, 12.047], [6.374, 2.5, 11.832], [5.497, 1.234, 12.807], [5.849, 5.91, 13.912], [3.735, 7.944, 13.934], [0.099, 3.805, 14.11], [1.603, 9.937, 13.955], [0.868, 6.886, 13.977], [2.96, 4.845, 13.999], [7.215, 0.871, 13.932], [4.431, 11.025, 14.061], [5.103, 2.864, 14.097], [6.554, 8.94, 14.099], [2.258, 1.826, 14.178], [2.515, 6.566, 15.102], [7.492, 5.555, 15.177], [0.396, 8.59, 15.133], [4.636, 4.578, 15.185], [5.369, 7.566, 15.17], [1.073, 0.485, 15.173], [3.232, 9.578, 15.163], [1.791, 3.545, 15.209], [6.088, 10.617, 15.187], [6.767, 2.5, 15.235], [3.942, 1.527, 15.302], [4.174, 6.244, 16.264], [1.327, 5.234, 16.306], [2.049, 8.24, 16.277], [6.301, 4.233, 16.324], [7.04, 7.23, 16.29], [4.89, 9.251, 16.309], [7.764, 10.263, 16.305], [0.608, 2.175, 16.361], [3.458, 3.227, 16.36], [2.746, 11.236, 16.355], [5.624, 1.175, 16.375], [0.876, 6.92, 18.533], [5.857, 5.918, 18.534], [3.01, 4.924, 18.544], [1.581, 9.91, 18.544], [6.577, 8.921, 18.539], [3.719, 7.915, 18.533], [2.296, 1.861, 18.562], [7.302, 0.844, 18.558], [4.435, 10.916, 18.556], [0.157, 3.898, 18.547], [5.158, 2.894, 18.559], [7.031, 7.24, 20.766], [4.18, 6.234, 20.769], [1.327, 5.227, 20.766], [7.744, 10.258, 20.77], [4.892, 9.251, 20.768], [2.042, 8.245, 20.768], [0.614, 2.2, 20.764], [5.605, 1.189, 20.765], [2.752, 11.266, 20.764], [6.318, 4.22, 20.766], [3.466, 3.211, 20.763], [0.372, 8.581, 21.913], [5.362, 7.575, 21.913], [2.51, 6.567, 21.913], [1.083, 0.518, 21.91], [6.074, 10.599, 21.911], [3.223, 9.59, 21.912], [1.797, 3.545, 21.909], [6.786, 2.536, 21.909], [3.935, 1.527, 21.907], [7.5, 5.561, 21.911], [4.648, 4.553, 21.91], [0.841, 6.901, 23.054], [5.831, 5.894, 23.053], [2.979, 4.885, 23.052], [1.554, 9.926, 23.053], [6.543, 8.918, 23.054], [3.692, 7.909, 23.055], [2.266, 1.861, 23.049], [7.256, 0.854, 23.051], [4.404, 10.934, 23.051], [0.128, 3.877, 23.051], [5.117, 2.87, 23.05], [7.002, 7.232, 25.275], [4.15, 6.223, 25.275], [1.298, 5.215, 25.274], [7.715, 10.258, 25.275], [4.863, 9.25, 25.275], [2.012, 8.241, 25.275], [0.586, 2.192, 25.274], [5.576, 1.184, 25.274], [2.724, 11.266, 25.274], [6.289, 4.207, 25.274], [3.437, 3.199, 25.274], [0.839, 6.897, 27.496], [5.829, 5.889, 27.496], [2.977, 4.881, 27.496], [1.552, 9.922, 27.497], [6.542, 8.914, 27.496], [3.69, 7.906, 27.495], [2.264, 1.857, 27.497], [7.254, 0.849, 27.497], [4.402, 10.93, 27.496], [0.126, 3.873, 27.498], [5.116, 2.865, 27.496], [0.369, 8.581, 28.64], [5.359, 7.574, 28.639], [2.508, 6.565, 28.64], [1.081, 0.517, 28.641], [6.072, 10.597, 28.64], [3.22, 9.59, 28.64], [1.794, 3.541, 28.641], [6.784, 2.533, 28.641], [3.932, 1.525, 28.64], [7.498, 5.557, 28.64], [4.646, 4.549, 28.638], [7.03, 7.238, 29.781], [4.179, 6.23, 29.78], [1.327, 5.222, 29.785], [7.742, 10.261, 29.783], [4.891, 9.254, 29.781], [2.041, 8.246, 29.782], [0.613, 2.197, 29.785], [5.602, 1.189, 29.782], [2.752, 11.27, 29.784], [6.316, 4.214, 29.781], [3.465, 3.206, 29.78], [0.871, 6.916, 32.004], [5.859, 5.904, 32.006], [3.016, 4.897, 32.006], [1.585, 9.933, 32.006], [6.572, 8.925, 32.007], [3.724, 7.916, 32.008], [2.304, 1.871, 32.003], [7.278, 0.857, 32.002], [4.433, 10.944, 32.006], [0.152, 3.89, 32.0], [5.144, 2.88, 32.005]]}, "structure_relaxed_in_r2scan": {"lattice_angstrom": [[7.841, 0.0, 0.0], [0.0, 11.089, 0.0], [1.503, -4.799, 49.379]], "species": ["Ti", "Ti", "Ti", "Ti", "Ti", "Ti", "Ti", "Ti", "Ti", "Ti", "Ti", "N", "N", "N", "N", "N", "N", "N", "N", "N", "N", "N", "Ti", "Ti", "Ti", "Ti", "Ti", "Ti", "Ti", "Ti", "Ti", "Ti", "Ti", "Si", "Si", "Si", "Si", "Ge", "Ge", "Si", "Ge", "Ge", "Ge", "Ti", "Si", "Ti", "Si", "Ge", "Si", "Si", "Ge", "Si", "Ge", "Ge", "Si", "Si", "Si", "Si", "Ge", "Ge", "Ge", "Ge", "Ge", "Si", "Si", "Si", "Si", "Ge", "Ge", "Ge", "Ge", "Si", "Si", "Si", "Si", "Ge", "Ge", "Ge", "Ge", "Si", "Si", "Si", "Si", "Ge", "Ge", "Ge", "Ge", "Si", "Si", "Si", "Si", "Ge", "Ge", "Ge", "Ge", "Si", "Si", "Si", "Si", "Ge", "Ge", "Ge", "Ge", "Si", "Si", "Si", "Si", "Ge", "Ge", "Ge", "Ge", "Ge", "Ge", "Ge", "Si", "Ge", "Si", "Si", "Si", "Si", "Ge", "Ge", "Si", "Ge", "Si", "Si", "Ge", "Ge", "Ti", "Ge", "Si", "Ge", "Si", "Si", "Ge", "Si", "N", "Ti", "Ti", "Ti", "Ti", "Ti", "Ti", "Ti", "Ti", "Ti", "Ti", "Ti", "N", "N", "N", "N", "N", "N", "N", "N", "N", "N", "N", "Ti", "Ti", "Ti", "Ti", "Ti", "Ti", "Ti", "Ti", "Ti", "Ti", "Ti", "Al", "Al", "Al", "Al", "Al", "Al", "Al", "Al", "Al", "Al", "Al", "Ti", "Ti", "Ti", "Ti", "Ti", "Ti", "Ti", "Ti", "Ti", "Ti", "Ti", "N", "N", "N", "N", "N", "N", "N", "N", "N", "N", "N", "Ti", "Ti", "Ti", "Ti", "Ti", "Ti", "Ti", "Ti", "Ti", "Ti", "Ti", "Al", "Al", "Al", "Al", "Al", "Al", "Al", "Al", "Al", "Al", "Al", "Ti", "Ti", "Ti", "Ti", "Ti", "Ti", "Ti", "Ti", "Ti", "Ti", "Ti", "N", "N", "N", "N", "N", "N", "N", "N", "N", "N", "N", "Ti", "Ti", "Ti", "Ti", "Ti", "Ti", "Ti", "Ti", "Ti", "Ti", "Ti", "Al", "Al", "Al", "Al", "Al", "Al", "Al", "Al", "Al", "Al", "Al"], "cartesian_positions_angstrom": [[1.217, 4.989, -15.091], [6.919, 7.008, -15.14], [4.036, 5.995, -15.114], [1.935, 8.022, -15.077], [-0.208, 10.029, -15.111], [6.19, 3.979, -15.122], [4.754, 9.027, -15.136], [3.334, 2.98, -15.098], [5.482, 0.953, -15.109], [0.486, 1.959, -15.098], [2.627, 11.032, -15.08], [0.279, 8.362, -13.966], [2.396, 6.344, -13.909], [4.526, 4.315, -13.953], [-0.449, 5.341, -13.976], [5.23, 7.358, -14.013], [6.679, 2.286, -13.955], [5.95, 10.37, -13.972], [1.677, 3.33, -13.934], [3.094, 9.362, -13.924], [3.802, 1.284, -13.953], [0.974, 0.266, -13.957], [0.715, 6.698, -12.796], [2.899, 4.676, -12.718], [6.435, 8.669, -12.899], [-0.016, 3.671, -12.814], [5.001, 2.589, -12.826], [5.713, 5.724, -12.873], [7.18, 0.564, -12.778], [1.414, 9.693, -12.658], [3.624, 7.722, -12.75], [4.27, 10.672, -12.8], [2.13, 1.661, -12.784], [4.157, 6.097, -10.784], [4.916, 9.093, -10.812], [-0.403, 9.816, -10.762], [3.38, 2.754, -10.85], [0.867, 5.201, -10.744], [5.921, 3.984, -10.852], [1.824, 11.355, -10.583], [2.014, 7.728, -10.566], [5.591, 0.605, -10.768], [0.31, 2.215, -10.688], [6.469, 7.065, -10.379], [1.485, 4.05, -8.76], [8.336, 1.539, -8.142], [5.696, 5.149, -8.832], [3.692, 4.382, -7.804], [6.004, 8.124, -7.972], [5.22, 0.709, -8.427], [4.168, 9.665, -7.812], [2.045, 8.478, -8.147], [7.818, 9.756, -8.116], [3.177, 2.05, -8.509], [0.081, -0.079, -5.914], [0.008, 5.563, -5.836], [3.941, -0.046, -5.844], [3.881, 5.625, -5.804], [5.906, 6.941, -5.872], [5.98, 1.346, -5.965], [1.947, 7.039, -6.028], [1.999, 1.394, -5.921], [-0.522, 3.851, -7.406], [1.96, 2.772, -3.921], [1.96, 8.317, -3.921], [5.881, 2.772, -3.921], [5.881, 8.317, -3.921], [0.0, 9.703, -3.921], [0.0, 4.158, -3.921], [3.921, 9.703, -3.921], [3.921, 4.158, -3.921], [3.921, 5.545, -1.96], [3.921, 0.0, -1.96], [0.0, 5.545, -1.96], [0.0, 0.0, -1.96], [1.96, 1.386, -1.96], [1.96, 6.931, -1.96], [5.881, 1.386, -1.96], [5.881, 6.931, -1.96], [5.881, 8.317, 0.0], [5.881, 2.772, 0.0], [1.96, 8.317, 0.0], [1.96, 2.772, 0.0], [3.921, 4.158, 0.0], [3.921, 9.703, 0.0], [0.0, 4.158, 0.0], [0.0, 9.703, 0.0], [0.0, 0.0, 1.96], [0.0, 5.545, 1.96], [3.921, 0.0, 1.96], [3.921, 5.545, 1.96], [5.881, 6.931, 1.96], [5.881, 1.386, 1.96], [1.96, 6.931, 1.96], [1.96, 1.386, 1.96], [1.96, 2.772, 3.921], [1.96, 8.317, 3.921], [5.881, 2.772, 3.921], [5.881, 8.317, 3.921], [0.0, 9.703, 3.921], [0.0, 4.158, 3.921], [3.921, 9.703, 3.921], [3.921, 4.158, 3.921], [3.924, 5.519, 5.889], [3.981, 0.013, 5.874], [0.015, 5.531, 5.9], [0.027, 0.0, 5.877], [2.002, 1.365, 5.878], [1.978, 6.92, 5.865], [5.926, 1.404, 5.879], [5.883, 6.908, 5.888], [4.002, 9.695, 7.817], [3.939, 4.153, 7.869], [0.084, 4.112, 7.856], [2.032, 8.358, 7.778], [0.022, 9.666, 7.803], [5.905, 2.787, 7.841], [5.952, 8.258, 7.876], [1.998, 2.712, 7.856], [0.328, 5.531, 9.769], [2.174, 7.038, 9.724], [6.123, 6.798, 9.804], [4.086, 5.537, 9.825], [5.821, 1.388, 9.776], [3.812, 10.965, 9.854], [7.705, 10.958, 9.797], [1.771, 1.335, 9.826], [3.888, 4.22, 11.81], [3.759, 1.496, 11.875], [3.779, 9.715, 11.967], [1.849, 8.124, 11.871], [7.742, 9.739, 11.885], [6.415, 7.507, 12.049], [0.994, 2.189, 12.051], [1.102, 4.854, 11.952], [6.422, 2.486, 11.906], [5.491, 1.226, 12.839], [5.717, 5.932, 13.998], [3.633, 7.97, 13.944], [0.015, 3.812, 14.026], [1.556, 9.965, 13.973], [0.749, 6.887, 13.907], [2.878, 4.917, 14.042], [7.185, 0.902, 13.943], [4.393, 11.069, 14.083], [5.004, 2.912, 14.035], [6.443, 8.968, 14.06], [2.213, 1.862, 14.175], [2.418, 6.607, 15.115], [7.403, 5.563, 15.115], [0.312, 8.609, 15.115], [4.542, 4.585, 15.203], [5.293, 7.591, 15.174], [1.031, 0.51, 15.184], [3.168, 9.593, 15.18], [1.715, 3.574, 15.19], [6.038, 10.64, 15.201], [6.699, 2.536, 15.231], [3.887, 1.57, 15.312], [4.095, 6.275, 16.292], [1.226, 5.256, 16.305], [1.958, 8.254, 16.292], [6.231, 4.25, 16.316], [6.975, 7.254, 16.29], [4.814, 9.257, 16.327], [7.701, 10.279, 16.309], [0.543, 2.212, 16.358], [3.386, 3.252, 16.373], [2.687, 11.254, 16.365], [5.565, 1.202, 16.369], [0.843, 6.944, 18.54], [5.837, 5.946, 18.538], [2.981, 4.956, 18.551], [1.552, 9.931, 18.554], [6.556, 8.941, 18.541], [3.682, 7.942, 18.545], [2.274, 1.884, 18.567], [7.28, 0.869, 18.562], [4.419, 10.947, 18.564], [0.133, 3.926, 18.546], [5.14, 2.917, 18.562], [6.975, 7.249, 20.775], [4.123, 6.242, 20.779], [1.27, 5.236, 20.777], [7.685, 10.268, 20.78], [4.836, 9.26, 20.775], [1.985, 8.254, 20.778], [0.556, 2.21, 20.777], [5.547, 1.199, 20.776], [2.696, 11.277, 20.777], [6.261, 4.228, 20.777], [3.409, 3.221, 20.773], [0.32, 8.597, 21.929], [5.311, 7.591, 21.929], [2.459, 6.582, 21.927], [1.032, 0.534, 21.924], [6.022, 10.614, 21.927], [3.172, 9.605, 21.927], [1.746, 3.56, 21.926], [6.734, 2.552, 21.926], [3.883, 1.543, 21.924], [7.449, 5.576, 21.925], [4.596, 4.567, 21.927], [0.795, 6.924, 23.079], [5.786, 5.916, 23.08], [2.934, 4.908, 23.08], [1.508, 9.95, 23.08], [6.498, 8.942, 23.079], [3.647, 7.932, 23.08], [2.221, 1.884, 23.075], [7.211, 0.878, 23.079], [4.36, 10.957, 23.078], [0.081, 3.902, 23.078], [5.072, 2.894, 23.078], [6.917, 7.237, 25.301], [4.066, 6.23, 25.301], [1.214, 5.222, 25.3], [7.631, 10.264, 25.302], [4.778, 9.256, 25.302], [1.928, 8.248, 25.3], [0.502, 2.198, 25.3], [5.493, 1.191, 25.302], [2.641, 11.271, 25.3], [6.203, 4.213, 25.302], [3.353, 3.204, 25.3], [0.803, 6.92, 27.523], [5.793, 5.911, 27.524], [2.941, 4.905, 27.52], [1.516, 9.945, 27.524], [6.506, 8.935, 27.526], [3.655, 7.929, 27.523], [2.227, 1.88, 27.524], [7.219, 0.872, 27.526], [4.367, 10.953, 27.526], [0.089, 3.895, 27.523], [5.08, 2.888, 27.523], [0.33, 8.594, 28.676], [5.321, 7.587, 28.677], [2.467, 6.578, 28.675], [1.042, 0.53, 28.677], [6.032, 10.61, 28.676], [3.182, 9.603, 28.677], [1.754, 3.555, 28.674], [6.745, 2.547, 28.676], [3.893, 1.537, 28.675], [7.458, 5.571, 28.675], [4.606, 4.563, 28.675], [6.986, 7.247, 29.828], [4.134, 6.24, 29.821], [1.282, 5.229, 29.825], [7.698, 10.268, 29.829], [4.846, 9.262, 29.827], [1.995, 8.254, 29.824], [0.568, 2.205, 29.828], [5.558, 1.196, 29.825], [2.706, 11.278, 29.825], [6.27, 4.222, 29.828], [3.422, 3.216, 29.819], [0.871, 6.936, 32.054], [5.849, 5.923, 32.049], [3.017, 4.906, 32.058], [1.585, 9.952, 32.058], [6.565, 8.942, 32.055], [3.71, 7.928, 32.06], [2.312, 1.896, 32.052], [7.276, 0.877, 32.047], [4.428, 10.956, 32.055], [0.155, 3.909, 32.044], [5.136, 2.892, 32.049]]}}], "notes_on_the_results": {"notes": ["in its cell the two crystals have mixed, so the interface isn't abrupt: the barrier there is that of the mixed layer found, and not of the contact's own crystal and face, and the interface energy includes the heat of that reaction, as far as this thin cell and short search let it go", "the search could add or remove atoms at the chemical potentials given, as if from a reservoir, and the interface energy includes what that gained; had the two crystals been their only source, with pure elements left over, the same cells would give 1.98 J/m², or less if those elements reacted in turn"]}, "run_times": ["structure search with the learned potential PET-MAD, 2 runs (269 to 283 atoms): 1,412 to 1,606 s each on 16 vCPUs (AMD EPYC).", "r²SCAN relaxation in our DFT code (269 atoms): 1,341 s on 60 vCPUs (AMD EPYC).", "r²SCAN single point in our DFT code (269 atoms): 694 s on 60 vCPUs (AMD EPYC)."]}